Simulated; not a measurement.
{"formula": "SnGe4O9", "space_group": "C2", "property": "dielectric response", "method": {"name": "r²SCAN perturbation theory, at 0 K", "program": "dft", "known_error": "In our tests against measurements, in r²SCAN, electronic permittivities of main-group and closed-shell compounds were typically 4% too high (65 crystals), and static ones under 20 were 4% off (85, mostly measured at room temperature)."}, "notes": ["The indices and the reflectance, at normal incidence, hold well below the gap and above the vibrations, and the polarisability is by Clausius and Mossotti's relation. A single permittivity is a mean over directions, and the single index and the reflectance follow from the mean electronic permittivity. The principal indices are listed lowest first, and the birefringence is their spread.", "Tensors have x along a and y in the plane of a and b, and a Born tensor is that of the atom at its site's listed position, with a row for each direction of the field. An element's sites are numbered in the structure's order.", "The listed frequencies are harmonic, at Γ and transverse, with each degenerate set given once. Stability away from Γ wasn't calculated.", "The values leave out spin–orbit coupling.", "The remaining notes are on the crystal's structure and ground state.", "The gap in r²SCAN is typically 20 to 30% too narrow, by our tests."], "caution": "Some of these results are doubtful; see the notes after them.", "values": {"static_permittivity": 19.6, "electronic_permittivity": 3.73, "ionic_permittivity": 15.9, "refractive_index": 1.93, "principal_refractive_indices": [1.892, 1.931, 1.972], "birefringence": 0.081, "reflectance_below_the_gap": 0.101, "electronic_polarisability_Å3_per_formula_unit": 20.4, "static_permittivity_tensor": [[27.3, 0, 10.6], [0, 12.8, 0], [10.6, 0, 18.8]], "electronic_permittivity_tensor": [[3.74, 0, 0.16], [0, 3.73, 0], [0.16, 0, 3.73]], "born_charges_e": [{"site": "Sn", "mean": 3.31, "tensor": [[3.5, 0, 0.8], [0, 3.69, 0], [0.85, 0, 2.73]]}, {"site": "Ge1", "mean": 4.12, "tensor": [[3.54, 0, -0.51], [0, 4.24, 0], [-0.28, 0, 4.59]]}, {"site": "Ge2", "mean": 3.6, "tensor": [[3.83, 0, 0.06], [0, 3.86, 0], [0.3, 0, 3.11]]}, {"site": "Ge3", "mean": 3.64, "tensor": [[3.74, -0.27, 0.24], [-0.06, 3.32, 0.15], [0, 0.23, 3.87]]}, {"site": "O1", "mean": -2.06, "tensor": [[-2.11, 0, -1.34], [0, -1.51, 0], [-1.05, 0, -2.58]]}, {"site": "O2", "mean": -2.11, "tensor": [[-2.46, 0.41, 0.63], [0.23, -2.25, -0.16], [0.58, -0.3, -1.63]]}, {"site": "O3", "mean": -2.02, "tensor": [[-2.07, 0.63, 0.1], [0.58, -2.16, -0.4], [0.09, -0.46, -1.84]]}, {"site": "O4", "mean": -2.11, "tensor": [[-2.16, 0.81, -0.2], [0.82, -2.28, -0.5], [-0.29, -0.61, -1.9]]}, {"site": "O5", "mean": -1.88, "tensor": [[-1.44, -0.22, -0.28], [-0.19, -1.77, -0.43], [-0.28, -0.32, -2.42]]}], "infrared_active_frequencies_cm-1": [47, 83, 127, 130, 142, 155, 165, 171, 199, 209, 221, 233, 253, 262, 275, 311, 319, 328, 343, 358, 393, 407, 415, 440, 441, 488, 502, 517, 542, 551, 674, 741, 763, 777, 814, 841, 858, 874, 956], "permittivity_that_each_adds": [8.15, 0.72, 0.09, 0.32, 0.1, 0.34, 0.81, 0.19, 0.66, 0.52, 0.1, 0.3, 1.18, 0.1, 0.02, 0.01, 0.0, 0.13, 0.3, 0.12, 0.01, 0.11, 0.0, 0.01, 0.01, 0.11, 0.24, 0.02, 0.39, 0.01, 0.27, 0.2, 0.0, 0.22, 0.02, 0.01, 0.0, 0.02, 0.05], "other_optical_frequencies_cm-1": [], "highest_polar_longitudinal_frequency_cm-1": 988}, "structure": {"cell": {"a": 7.385, "b": 11.504, "c": 4.645, "beta": 114.76}, "sites": [["Sn", "2a", 0, 0, 0], ["Ge", "2a", 0, 0.708, 0], ["Ge", "2b", 0, 0.5318, 0.5], ["Ge", "4c", 0.2198, 0.3108, 0.3185], ["O", "2a", 0, 0.2709, 0], ["O", "4c", 0.1059, 0.8385, 0.8445], ["O", "4c", 0.1307, 0.5981, 0.8642], ["O", "4c", 0.1983, 0.4434, 0.4966], ["O", "4c", 0.22, 0.7045, 0.3933]], "relaxed_in": "r²SCAN", "starting_structure": "a calculated one from the Open Quantum Materials Database"}, "ground_state": {"method": "r²SCAN", "program": "dft", "energy_above_hull_meV_per_atom": 73, "magnetic_order": "none"}, "notes_on_the_results": {"notes": ["Of the 15.9 that the ions add to the mean permittivity, 8.15 comes from the vibration at 47 cm⁻¹ (kinetic energy 70% Sn, 19% Ge and 11% O). The polar vibrations' mean frequency, weighted by what each adds and taken over inverse squares, is 63 cm⁻¹.", "The lowest optical vibration's kinetic energy is 70% Sn, 19% Ge and 11% O, and the highest one's 94% O.", "In this method a strain lowers the structure's energy, so it is mechanically unstable, and these values are for it undistorted."]}, "run_times": {"this_property": ["r²SCAN DFPT Γ-point phonons, permittivity and Born charges with their ground state (14 atoms, 54 k-points, further k-points of its own for the field's response): 28 s on 16 vCPUs (AMD EPYC)."]}}